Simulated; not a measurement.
{"formula": "PtS2", "space_group": "R-3m", "property": "Seebeck coefficient against doping and temperature", "of": {"carriers": "electrons"}, "method": {"name": "Boltzmann equation at a constant relaxation time, on HSE06's bands with spin–orbit coupling, as our own script fitted them to its levels and r²SCAN's", "program": "The DFT code and BoltzTraP2 26.3.1", "known_error": "In our only tests with gaps over 1 eV in r²SCAN, on three oxides and TiCoSb, whose gaps reach 2.2 eV, it fell short of all 14 measured coefficients, typically by a third."}, "notes": ["BoltzTraP2 interpolated the bands from 556 k-points that symmetry leaves distinct, and misses further points near the edges by about 1 meV.", "Each mass is that of one parabolic band with as many electrons and the same conductivity or Seebeck coefficient.", "The values without an axis are for grains of all orientations side by side.", "While one sign of carrier conducts, the coefficient depends on how the relaxation time changes with energy, and not on its length. The second set of values has scattering in proportion to the density of states, which in doped crystals missed measurements by more, nearly always falling short, and sometimes had the wrong sign.", "Doping only moves the Fermi level in the static crystal's bands, which is crude at 10²¹ per cm³. Phonon drag and polarons are left out, and whether the crystal can be so doped or so heated isn't calculated.", "The remaining notes are on the crystal's structure and ground state.", "The gap in r²SCAN+rVV10 is typically 20 to 30% too narrow, by our tests."], "structure": {"cell": {"a": 3.523, "c": 18.561}, "sites": [["Pt", "3a", 0, 0, 0], ["S", "6c", 0, 0, 0.4005]], "relaxed_in": "r²SCAN+rVV10", "starting_structure": "a calculated one from the Alexandria database"}, "values": {"net_doping_per_cm3": [1e+18, 1e+19, 1e+20, 1e+21], "seebeck_coefficient_microvolt_per_K": {"300 K": [-552, -356, -172, -75], "600 K": [-670, -472, -282, -139], "900 K": [-749, -551, -357, -186]}, "seebeck_coefficient_with_scattering_by_density_of_states_microvolt_per_K": {"300 K": [-496, -300, -122, 3], "600 K": [-585, -388, -195, -38], "900 K": [-648, -450, -254, -84]}, "seebeck_coefficient_by_axis_microvolt_per_K": {"a": {"300 K": [-553, -356, -173, -77], "600 K": [-672, -474, -284, -142], "900 K": [-753, -555, -361, -190]}, "c": {"300 K": [-550, -353, -170, -65], "600 K": [-659, -461, -270, -124], "900 K": [-731, -533, -338, -166]}}, "conductivity_over_relaxation_time_1e18_per_ohm_m_s": {"300 K": [0.063, 0.63, 6.1, 51], "600 K": [0.056, 0.56, 5.4, 47], "900 K": [0.047, 0.47, 4.6, 41]}, "conductivity_over_relaxation_time_by_axis_1e18_per_ohm_m_s": {"a": {"300 K": [0.076, 0.76, 7.4, 63], "600 K": [0.068, 0.68, 6.7, 58], "900 K": [0.059, 0.59, 5.8, 52]}, "c": {"300 K": [0.036, 0.36, 3.5, 27], "600 K": [0.031, 0.31, 3.0, 24], "900 K": [0.024, 0.24, 2.4, 20]}}, "fermi_level_above_the_conduction_band_bottom_eV": {"300 K": [-0.1, -0.04, 0.04, 0.19], "600 K": [-0.26, -0.14, -0.02, 0.15], "900 K": [-0.46, -0.28, -0.1, 0.11]}, "conductivity_mass_in_electron_masses": {"300 K": [0.45, 0.45, 0.46, 0.55], "600 K": [0.51, 0.51, 0.52, 0.61], "900 K": [0.6, 0.6, 0.61, 0.68]}, "seebeck_mass_in_electron_masses": {"300 K": [1.6, 1.6, 1.6, 2.6], "600 K": [2.0, 2.0, 2.0, 2.7], "900 K": [2.4, 2.4, 2.5, 2.8]}, "highest_power_factor_over_relaxation_time_1e10_W_per_m_K2_s": {"300 K": 28, "600 K": 90, "900 K": 140}, "doping_at_that_power_factor_per_cm3": {"300 K": 1e+21, "600 K": 1e+21, "900 K": 1e+21}, "seebeck_coefficient_at_that_power_factor_microvolt_per_K": {"300 K": -75, "600 K": -139, "900 K": -186}, "with_a_coefficient_of_at_least_100_microvolt_per_K": {"highest_power_factor_over_relaxation_time_1e10_W_per_m_K2_s": {"300 K": 20}, "doping_at_that_power_factor_per_cm3": {"300 K": 3e+20}, "seebeck_coefficient_at_that_power_factor_microvolt_per_K": {"300 K": -100}}, "gap_of_these_bands_eV": 2.11}, "ground_state": {"method": "r²SCAN+rVV10", "program": "dft", "energy_above_hull_meV_per_atom": 38, "magnetic_order": "none"}, "notes_on_the_results": {"notes": ["The bands are r²SCAN's, corrected by a fit to HSE06's own levels at 60 k-points. Near the edges the fit misses a point that is left out of it by about 4 meV, on average.", "The bands have a gap of 2.11 eV, against a gap of 1.55 eV in r²SCAN with spin–orbit coupling.", "Within 0.3 eV of their bottom, the conduction bands have minima at a point near k = (0, 0.24, 0.96) (6 valleys) and at a point near k = (0.23, 0.23, 0) (6 valleys, 0.18 eV higher). Here k is in the reciprocal axes of the conventional cell. Valleys with a barrier of under 15 meV between them count as one.", "The highest power factor is sought among the dopings of 10¹⁷ to 10²¹ per cm³ that give the coefficient the carriers' own sign, and leave the Fermi level within 0.5 eV of the gap. At 300, 600 and 900 K it is still rising at one of those limits. At 300 K its coefficient is under 100 μV/K in size, so the carriers' own conduction of heat would leave a poor thermoelectric.", "The remaining notes are on the crystal's structure and ground state.", "The crystal lies 38 meV per atom above another structure of this formula, a measured one (COD 1541044) in space group P-3m1."]}, "run_times": {"this_property": ["r²SCAN single point, 2 runs (3 atoms): 3 s (196 k-points) and 5 s (578 k-points) on 4 vCPUs (AMD EPYC).", "r²SCAN single point with band energies, 3 runs (3 atoms, 196 k-points): from 3 s (bands at 100 k-points) to 5 s (bands at 70 k-points) on 4 vCPUs (AMD EPYC), summing to 11 s.", "r²SCAN+SOC single point with band energies, 4 runs (3 atoms, 196 k-points): from 8 s (bands at 12 k-points) to 12 s (bands at 66 k-points) on 4 vCPUs (AMD EPYC), summing to 36 s.", "r²SCAN+SOC single point with band energies, 2 runs (3 atoms, 196 k-points): 8 s (bands at 263 k-points) and 12 s (bands at 279 k-points) on 16 vCPUs (AMD EPYC).", "Gaussian-process model of a hybrid's correction to the bands, 3 runs: 2 s each on 4 vCPUs (AMD EPYC), summing to 6 s.", "HSE06+SOC single point with band energies, 2 runs (3 atoms, 81 k-points, light settings): 21 s (bands at 20 k-points) and 24 s (bands at 28 k-points) on 16 vCPUs (AMD EPYC).", "BoltzTraP2, band interpolation and Boltzmann transport (3 atoms, 5 bands, 556 irreducible k-points): 8 s on 4 vCPUs (AMD EPYC).", "BoltzTraP2, band interpolation and search for valleys (3 atoms, 5 bands, 556 irreducible k-points): 6 s on 4 vCPUs (AMD EPYC).", "Together these used 22 vCPU-minutes."]}}